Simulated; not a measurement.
{"formula": "Ca2Pd2In", "space_group": "Cmmm", "property": "Bader charges", "method": {"name": "r²SCAN, with Bader's analysis of the density", "program": "our DFT code", "known_error": "In our tests on over 100 crystals, our DFT code's and VASP's mean charges of an element differed by 0.01 e in the median, and by about 0.3 e at most, in perchlorates, where our DFT code's match a calculation with all the electrons."}, "notes": ["A Bader charge is not an oxidation state: in a salt it's usually smaller, and in an alloy it also counts how the atoms share the space.", "Our own script averages the atoms' charges, and gives any maximum of the density on a bond between two like atoms of a non-metal or metalloid to those atoms.", "Electrons between the atoms, as in an electride, count as an atom's unless the density has a maximum there."], "structure": {"cell": {"a": 4.201, "b": 14.316, "c": 3.933}, "sites": [["Ca", "4i", 0, 0.1398, 0], ["Pd", "4j", 0, 0.312, 0.5], ["In", "2c", 0.5, 0, 0.5]], "relaxed_in": "r²SCAN", "starting_structure": "a calculated one from the Alexandria database"}, "values": {"mean_charges_e": {"Ca": 1.37, "Pd": -1.1, "In": -0.53}, "mean_basin_volumes_Å3": {"Ca": 14.4, "Pd": 26.7, "In": 36.1}}, "ground_state": {"method": "r²SCAN", "program": "our DFT code", "energy_above_hull_meV_per_atom": 71, "magnetic_order": "none"}, "notes_on_the_results": {"notes": ["The remaining notes are on the crystal's structure and ground state.", "The crystal lies 71 meV per atom above another structure of this formula, one from the Materials Project in space group C2/c."]}, "run_times": {"this_property": ["Our DFT code, r²SCAN single point with Bader charges (5 atoms, 792 k-points): 32 s on 4 vCPUs (Intel Xeon)."]}}